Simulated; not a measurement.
{"formula": "LaTaO4", "space_group": "P2/c", "property": "large polarons", "method": {"name": "r²SCAN, by Fröhlich's model and Feynman's solution of it, from the band masses, the Born charges and the vibrations at Γ", "program": "dft", "known_error": "In our tests on six simple semiconductors and halides, the electrons' coupling lay within 20% of the value that follows from measurements in five (listed by Devreese, arXiv:cond-mat/0004497) and was half of it in CuCl (whose measured phonon we took from memory), and holes, edges of d or f bands and compounds of Pb, Bi or Po weren't tested."}, "notes": ["Spin–orbit coupling is left out. Where an edge is made of the levels of Ta, other than s levels, it can change that carrier's mass severalfold, and the other values change with the mass.", "Masses are in electron masses, at the polar phonons' energy from each band edge, and α is the Fröhlich coupling. The model leaves out short-range forces, which can trap a carrier whatever its α.", "Here k is in the reciprocal vectors of the cell that is given.", "The remaining notes are on the crystal's structure and ground state.", "In a wide-gap oxide of Ti, V, Nb, Ta, Mo or W, the gap in r²SCAN is typically 0 to 15% below the measured edge of absorption, by our tests."], "caution": "Some of these results are doubtful; see the notes after them.", "values": {"electron_frohlich_coupling": 3.3, "electron_polaron_binding_meV": 235, "electron_polaron_mass_m_e": 3.7, "hole_frohlich_coupling": 3.58, "hole_polaron_binding_meV": 256, "hole_polaron_mass_m_e": 4.8, "mean_longitudinal_polar_phonon_meV": 68}, "structure": {"cell": {"a": 5.32, "b": 5.721, "c": 5.48, "beta": 96.62}, "sites": [["La", "2e", 0, 0.2339, 0.25], ["Ta", "2f", 0.5, 0.6817, 0.25], ["O", "4g", 0.2599, 0.102, 0.6156], ["O", "4g", 0.28, 0.4375, 0.9941]], "relaxed_in": "r²SCAN", "starting_structure": "a calculated one from the Alexandria database"}, "ground_state": {"method": "r²SCAN", "program": "dft", "energy_above_hull_meV_per_atom": 0, "magnetic_order": "none"}, "notes_on_the_results": {"notes": ["ε∞ is 4.34 and ε₀ is 16.7, and 1/ε∞ − 1/ε₀, as a mean over directions, is 0.169. The longitudinal polar modes that screen most lie between 32 and 100 meV. One mean stands for them only roughly.", "Electrons, at a point near k = (0.37, 0.5, 0.38): the conductivity mass is 1.7, and α uses ⟨√m⟩² = 1.8. Summed over the polar modes, α is 3.30, and with a mean phonon of 68 meV the length √(ħ/2mω) is 5.6 Å. The polaron is bound by 235 meV, and its mass is 3.7. So heavy a carrier, with so short a length, may really be a small polaron, which this model doesn't describe.", "Holes, at Γ: the conductivity mass is 2.0, and α uses ⟨√m⟩² = 2.1. Summed over the polar modes, α is 3.58, and with a mean phonon of 68 meV the length √(ħ/2mω) is 5.2 Å. The polaron is bound by 256 meV, and its mass is 4.8. So heavy a carrier, with so short a length, may really be a small polaron, which this model doesn't describe. Another valley at a point near k = (0.31, 0.5, −0.33), 0.09 eV further from the gap, is left out."]}, "run_times": {"this_property": ["r²SCAN DFPT Γ-point phonons, permittivity and Born charges with their ground state (12 atoms, 60 k-points, further k-points of its own for the field's response): 19 s on 16 vCPUs (AMD EPYC).", "r²SCAN single point with band energies, 2 runs (12 atoms, 60 k-points): 10 s (bands at 196 k-points) and 10 s (bands at 105 k-points) on 16 vCPUs (AMD EPYC).", "r²SCAN single point with band energies, 3 runs (12 atoms, 60 k-points, bands at 10 k-points): 9 to 11 s each on 4 vCPUs (AMD EPYC), summing to 30 s.", "Together these used 12 vCPU-minutes."]}}